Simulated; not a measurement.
{"formula": "Eu2W3O12", "space_group": "C2/c", "property": "the electronic and static permittivities, Born charges and optical vibrations at Γ", "method": {"name": "the dielectric response, starting from the crystal as relaxed in r²SCAN+D4", "program": "our DFT code", "run_in": "PBEsol+U", "as_run": ["Perturbation theory here doesn't take r²SCAN+D4 with spin, so the crystal was relaxed again in PBEsol+U, with a U of 8.8 eV on Eu and 6.2 eV on W. Its cell is then 0.5% larger, and its gap on the k-mesh is 2.83 eV."], "in_general": "Perturbation theory gives the electronic permittivity and Born charges, without dispersion corrections. Where it can't take the ground state's functional, the crystal is relaxed in another. Harmonic vibrations give the ions' part. Against measurements, r²SCAN's electronic permittivity was typically 5% off (HSE06's 2%), at worst 31% high or 66% low, and the top frequency 3%. Across 120 crystals, r²SCAN's static permittivity was typically 4% off below 20, and 21% above. Our DFT code gives the electrons' response and force constants. A repeat uses VASP. Our own scripts take slopes where VASP gives only forces or Berry phases, impose symmetry and sum rules, find the modes, and apply Gonze and Lee's formulas.", "caveats": ["In our tests on other crystals, without a U, PBEsol's electronic permittivity was typically 10% above measurement, and more at narrow gaps."]}, "notes": ["Our DFT code calculated the response to a field and the vibrations at Γ by perturbation theory in PBEsol+U, for the relaxed crystal, in its magnetic order."], "values": {"electronic_permittivity": 4.18, "static_permittivity": 11.7, "refractive_index": 2.044, "birefringence": 0.045, "lowest_optical_vibration_at_Γ_in_cm⁻¹": 35, "highest_vibration_at_Γ_without_the_longitudinal_shift_in_cm⁻¹": 937, "highest_vibration_at_Γ_with_the_longitudinal_shift_in_cm⁻¹": 955}, "structure": {"cell": {"a": 7.646, "b": 11.353, "c": 11.46, "beta": 109.31}, "sites": [["Eu", "8f", 0.1648, 0.1236, 0.093], ["W", "4e", 0, 0.8681, 0.25], ["W", "8f", 0.1464, 0.392, 0.555], ["O", "8f", 0.0552, 0.2833, 0.4433], ["O", "8f", 0.0554, 0.4646, 0.9188], ["O", "8f", 0.125, 0.2108, 0.8901], ["O", "8f", 0.137, 0.0446, 0.4553], ["O", "8f", 0.1694, 0.042, 0.722], ["O", "8f", 0.227, 0.3158, 0.6989]], "relaxed_in": "r²SCAN+D4", "starting_structure": "a measured one from the Crystallography Open Database"}, "notes_on_the_results": {"notes": ["Perturbation theory here doesn't take r²SCAN+D4 with spin, so the crystal was relaxed again in PBEsol+U, with a U of 8.8 eV on Eu and 6.2 eV on W. Its cell is then 0.5% larger, and its gap on the k-mesh is 2.83 eV. In our tests on other crystals, without a U, PBEsol's electronic permittivity was typically 10% above measurement, and more at narrow gaps.", "Electronic permittivity ε∞, with the ions held: 4.20 along b, and from 4.08 to 4.26 in the plane of a and c, with a mean of 4.18. Well below the gap and above the vibrations, the mean gives a refractive index of 2.044, and the birefringence is 0.045.", "Born charges in e, as means over directions, with their range over an element's sites: Eu +4.60, W +4.89 to +5.21, O −2.31 to −1.73.", "Static permittivity, with the ions free and the cell held: 10.9 along b, and from 11.6 to 12.6 in the plane of a and c, with a mean of 11.7. Of the 7.50 that the ions add to the mean, 1.41 comes from the vibration at 157 cm⁻¹ (kinetic energy 48% Eu, 34% O and 18% W) and 1.29 from that at 151 cm⁻¹ (57% Eu, 25% O and 17% W). The lowest vibration that adds 0.1 or more is at 90 cm⁻¹ (83% W and 15% O), and adds 0.11. The polar vibrations' mean frequency, weighted by what each adds and taken over inverse squares, is 181 cm⁻¹. That leaves out those under 75 cm⁻¹, which together add only 0.10.", "Optical vibrations at Γ, without the longitudinal shift, run from 35 to 937 cm⁻¹, and number 99. The lowest one's kinetic energy is 53% W, 29% Eu and 18% O, and the highest one's 99% O. With the field that a long polar wave brings, the highest frequency in any direction is 955 cm⁻¹."]}, "run_times": {"this_calculation": ["Our DFT code, PBEsol+U single point, 2 runs (34 atoms, 24 k-points, spin-polarised): 45 s to 1.8 min each on 4 vCPUs (AMD EPYC).", "Our DFT code, PBEsol+U single point (34 atoms, 96 k-points, spin-polarised): 1.8 min on 16 vCPUs (AMD EPYC).", "Our DFT code, PBEsol+U search for the lowest filling of the orbitals (34 atoms, 9 k-points, spin-polarised, light settings): 3.4 min on 4 vCPUs (AMD EPYC).", "Our DFT code, PBEsol+U relaxation (34 atoms, 24 k-points, spin-polarised, 9 steps): 2.8 min on 16 vCPUs (AMD EPYC).", "Our DFT code, PBEsol+U single point with band energies, 2 runs (34 atoms, 96 k-points, spin-polarised): 48 s (bands at 33 k-points) and 68 s (bands at 77 k-points) on 16 vCPUs (AMD EPYC).", "Our DFT code, PBEsol+U DFPT Γ-point phonons, permittivity and Born charges with their ground state (34 atoms, 45 k-points, 96-point k-mesh for the field's response in a reduced basis, spin-polarised): 2.2 h on 32 vCPUs (Intel Xeon).", "Together these used 74 vCPU-hours."]}}